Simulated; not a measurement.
{"formula": "CsCu2I3", "space_group": "Cmcm", "property": "the gap and the moments in a hybrid functional", "method": {"name": "a hybrid functional, starting from the crystal as relaxed in r²SCAN+rVV10", "program": "dft", "settings": {"hybrid": "B3LYP"}, "run_in": "B3LYP", "as_run": ["The DFT code calculated the crystal as relaxed in r²SCAN+rVV10, with no atom moved, in B3LYP, which has 20% exact exchange at every range, with parameters fitted to molecules."], "in_general": "Bands and any moments are made self-consistent in the hybrid from the ground state's magnetic order, with atoms held and without spin–orbit coupling. The less a crystal screens, the more exact exchange it needs. In our tests against 125 nonmagnetic solids' measured gaps, HSE06 was mostly nearer where PBE0 gave under 5 eV, which averaged 0.5 too wide. PBE0 was nearer above. Beyond 6.5 eV both fell short. The DFT code gives the levels and the moments, and our own scripts find the band edges among them.", "caveats": ["Spin–orbit coupling, which is left out, may narrow this gap. In our tests on 207 iodides, pooled over methods from PBE and r²SCAN to hybrids and G₀W₀, it took 0.2 eV off the gap in the median, and up to 0.5."]}, "notes": ["The DFT code calculated the crystal as relaxed in r²SCAN+rVV10, with no atom moved, in B3LYP, which has 20% exact exchange at every range, with parameters fitted to molecules."], "values": {"band_gap_by_B3LYP_in_eV": 3.59}, "structure": {"cell": {"a": 10.077, "b": 13.066, "c": 6.178}, "sites": [["Cs", "4c", 0, 0.1625, 0.25], ["Cu", "8e", 0.3709, 0, 0], ["I", "4c", 0, 0.63, 0.25], ["I", "8g", 0.2219, 0.8846, 0.25]], "relaxed_in": "r²SCAN+rVV10", "starting_structure": "a measured one from the Crystallography Open Database"}, "notes_on_the_results": {"notes": ["Band gap (B3LYP): 3.59 eV, direct, at Γ. Spin–orbit coupling, which is left out, may narrow this gap. In our tests on 207 iodides, pooled over methods from PBE and r²SCAN to hybrids and G₀W₀, it took 0.2 eV off the gap in the median, and up to 0.5. r²SCAN+rVV10's own gap is 2.35 eV, and direct."]}, "run_times": {"this_calculation": ["B3LYP single point with band energies (12 atoms, 36 k-points, bands at 2 k-points): 44 s on 16 vCPUs (AMD EPYC)."]}}